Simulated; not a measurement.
{"material": "amorphous SiO₂/largely crystalline HfO₂ with an oxide layer of 75% Y and 25% Lu", "family": "dipole layers between amorphous silica and largely crystalline hafnia", "design": {"dopant": "Y", "codopant": "Lu", "share": 25}, "added_cations_1e14_per_cm2": {"Lu": 1.81, "Y": 5.44}, "method": "Learned potentials made this structure. NEP89 quenched the two films, and PET-MAD relaxed them, and then, with every mass set to 25 u, melted the middle of the stack at 5000 K, held it at 3200 K for 4.5 ps, cooled it to 1400 K in 9 ps and then to 100 K, and relaxed it. r²SCAN at 500 eV (PAW, Γ point, dipole correction) then relaxed it for up to 12 steps, towards 0.12 eV/Å. Atoms tagged 0 stayed where the potentials put them, and those tagged 2 moved as one body. The undoped stacks' and crystalline oxides' values were calculated beforehand in the DFT code, with the same PAW files. A threshold shift is the vacuum step of a blank, which is the same stack with a layer of HfO₂, less this stack's.", "check_against_measurements": "This method missed its check: for six elements, differences between mean shifts were 0.32 V off, where 0.25 was allowed and predicting no change gives 0.44. That supports a large change's direction, and not its size. The other quantities are unchecked. No measured shift was compared for Lu. Measured with Y alone, in other stacks: −0.14 V for 0.1 nm of its oxide, and −0.22 V for 0.7 nm (Zheng et al., IEEE Transactions on Electron Devices, 2022).", "limits": "There is no silicon channel, gate metal or fixed charge, and the layer was put at the interface by hand. The potentials have no explicit long-range electrostatics. PET-MAD's energies favour large dipoles more than r²SCAN's do, so it probably exaggerates differences between layers. The slab's free faces can set its gap. The melt's height is fixed by an assumed volume for each oxide, which the added thickness mostly repeats.", "note": "This is one small glass. Its step scatters from glass to glass by 0.6 to 1.2 V, depending on the layer, so only the mean of many is a prediction. A state's shares are as the DFT code divides it among the atoms, and another division would give other shares.", "zero_of_the_shifts": "The blank only adds HfO₂ to HfO₂, which should shift nothing, yet its vacuum step lies 0.26 ± 0.05 V from that of the stack with no layer, for an unknown cause. So the zero of these shifts is unsure by about that much, and those from the blank were mostly more negative than the measured ones.", "threshold_shift_of_all_cells_V": {"mean": -0.288, "standard_error": 0.077, "cells": 128, "mean_from_the_stack_with_no_layer": -0.024}, "r2SCAN": {"vacuum_step_hafnia_less_silica_eV": -1.545, "slab_gap_eV": 3.966, "highest_filled_state_shares": {"Si": 0.02, "O": 0.95, "Hf": 0.01, "Y": 0.02, "Lu": 0.0}, "lowest_empty_state_shares": {"Si": 0.0, "O": 0.4, "Hf": 0.6, "Y": 0.0, "Lu": 0.0}, "threshold_shift_V": -0.056, "largest_force_left_eV_per_angstrom": 0.115, "dopants": {"Lu": {"effective_coordination_number": 5.38, "oxygen_bond_angstrom": 2.243, "share_of_its_oxygens_on_Si": 0.64, "share_of_its_oxygens_on_Hf": 0.55}, "Y": {"effective_coordination_number": 4.71, "oxygen_bond_angstrom": 2.252, "share_of_its_oxygens_on_Si": 0.52, "share_of_its_oxygens_on_Hf": 0.64}}, "Si_O_Si_bridges": 38, "oxygens_on_one_Si": 20, "O_O_bonds": 0}, "structure_from_the_learned_potentials": {"cell_angstrom": [10.5, 10.5, 29.0], "elements": "Si Si Si Si O Si O O O O O O O O Si O Si O O O O Si Si O Si O Si Si O Si O Si O O Si O O Si Si O Si O O O Si O Si O O O O O O O O Si O O O Si O O O O O O Si O O O Si O O O O Hf Hf Hf O O Hf O Hf O Hf O O Hf O O Hf Hf O O Hf Hf O O Hf Hf O O O O Hf O O Hf O Hf O O Hf O O O O O O O Hf O O O O Hf Hf O O O O O Hf Hf O O O O O O O O Hf Hf Y Lu O O O O O Y O O Y O Y O Lu Y O Y O O", "tags": "10110101010010101001100110010000001010010001110011011111001011010101111012222222211112211112212111111122111221212121221211121121221112221212222211111111111111111111", "positions_angstrom": [[2.229, 6.766, 16.698], [0.029, 0.477, 6.132], [3.362, 0.219, 11.809], [1.324, 1.018, 9.734], [0.359, 4.674, 5.493], [10.066, 3.427, 10.579], [9.82, 3.483, 7.515], [6.649, 2.692, 14.029], [0.684, 6.24, 7.702], [0.546, 0.427, 13.921], [0.181, 1.954, 5.48], [3.672, 9.9, 7.784], [10.261, 7.371, 9.99], [10.15, 7.222, 5.504], [4.835, 3.799, 9.408], [7.643, 7.976, 5.582], [10.339, 6.036, 9.085], [6.54, 6.491, 7.38], [8.519, 3.264, 5.212], [3.901, 9.844, 10.524], [0.139, 9.023, 12.104], [5.299, 6.483, 8.392], [2.772, 0.63, 7.183], [2.147, 1.098, 11.129], [7.716, 2.496, 15.261], [7.267, 3.893, 7.434], [9.726, 9.904, 8.653], [3.728, 4.65, 11.826], [4.418, 3.445, 7.883], [9.18, 8.419, 6.008], [9.658, 9.838, 5.332], [4.358, 3.107, 6.313], [4.987, 6.878, 5.301], [2.139, 1.494, 8.411], [10.228, 7.519, 11.628], [1.559, 10.446, 6.34], [7.245, 0.752, 11.46], [0.732, 6.16, 6.072], [6.57, 6.749, 5.791], [6.055, 10.266, 9.147], [3.713, 6.039, 5.964], [9.44, 8.628, 7.627], [3.912, 6.239, 7.568], [5.846, 2.792, 10.031], [4.623, 9.522, 9.104], [5.246, 4.245, 12.365], [8.556, 4.02, 8.389], [9.779, 0.637, 7.576], [4.344, 1.238, 12.582], [0.718, 6.428, 12.188], [2.232, 6.563, 5.571], [0.19, 2.103, 9.956], [5.551, 5.382, 9.55], [2.65, 9.649, 12.809], [8.526, 3.373, 9.877], [1.084, 9.532, 13.364], [7.074, 5.351, 5.141], [8.817, 5.601, 8.712], [8.738, 7.214, 12.274], [9.993, 3.36, 5.904], [0.33, 4.741, 9.987], [6.616, 8.728, 11.216], [3.708, 4.437, 5.616], [0.67, 10.056, 9.41], [3.584, 1.677, 6.224], [2.8, 3.882, 12.915], [7.146, 3.866, 5.81], [3.499, 4.109, 10.31], [4.976, 7.89, 9.166], [8.56, 9.897, 9.721], [7.107, 10.053, 10.433], [5.812, 2.971, 5.579], [8.931, 2.7, 18.826], [0.691, 6.549, 23.806], [7.694, 6.549, 23.799], [4.194, 10.43, 22.328], [5.943, 2.595, 23.429], [7.694, 10.432, 22.33], [5.944, 4.065, 22.036], [9.446, 6.594, 21.843], [9.443, 2.594, 23.435], [7.486, 0.974, 15.775], [5.999, 6.735, 19.654], [3.34, 6.548, 15.534], [8.142, 7.467, 14.14], [5.945, 6.593, 21.843], [9.444, 4.065, 22.045], [4.411, 2.848, 13.925], [2.895, 0.861, 17.816], [5.872, 8.488, 16.578], [7.446, 9.853, 16.85], [7.694, 5.18, 22.326], [7.69, 3.742, 23.856], [0.744, 5.494, 20.146], [0.694, 5.182, 22.331], [7.45, 4.067, 18.407], [5.953, 2.952, 19.05], [4.146, 0.321, 20.167], [9.898, 4.695, 15.878], [2.304, 1.319, 19.696], [2.462, 3.227, 19.04], [7.504, 3.633, 16.449], [2.44, 1.346, 21.846], [2.442, 9.318, 22.045], [9.525, 0.862, 19.572], [0.79, 10.406, 20.136], [1.071, 8.345, 14.487], [0.692, 10.432, 22.332], [5.945, 1.342, 21.846], [0.415, 3.85, 18.904], [2.44, 6.596, 21.848], [4.614, 4.021, 15.602], [4.194, 5.181, 22.327], [6.241, 7.045, 13.865], [4.195, 6.547, 23.802], [4.234, 7.872, 19.326], [9.443, 9.317, 22.04], [4.194, 3.74, 23.854], [4.22, 5.448, 20.236], [5.944, 9.314, 22.039], [5.945, 1.166, 19.741], [7.699, 0.293, 20.238], [7.587, 5.294, 20.173], [0.693, 1.3, 23.806], [0.48, 2.267, 20.033], [9.317, 6.732, 19.604], [2.443, 2.594, 23.432], [9.242, 10.268, 17.845], [7.692, 8.991, 23.856], [0.69, 8.992, 23.857], [0.759, 3.53, 16.981], [8.693, 8.733, 15.612], [2.73, 6.539, 19.725], [2.442, 7.844, 23.433], [4.194, 8.989, 23.856], [0.694, 3.742, 23.859], [5.998, 0.168, 18.049], [7.694, 1.299, 23.805], [0.023, 7.856, 18.676], [4.193, 1.298, 23.801], [2.444, 4.067, 22.043], [9.443, 1.345, 21.849], [5.944, 7.843, 23.429], [9.442, 7.843, 23.429], [7.128, 2.75, 11.746], [1.906, 6.299, 13.783], [2.816, 2.159, 14.903], [2.302, 8.317, 17.207], [7.632, 7.817, 19.372], [6.136, 5.697, 17.95], [9.282, 2.887, 14.905], [0.796, 2.546, 13.687], [8.424, 5.896, 15.177], [3.628, 6.252, 12.099], [2.988, 3.04, 16.882], [9.736, 3.256, 12.121], [5.713, 6.965, 11.719], [0.742, 4.643, 14.479], [0.123, 8.729, 16.733], [5.513, 6.077, 15.838], [9.35, 5.227, 18.126], [4.156, 9.465, 17.732], [2.585, 5.726, 17.905], [0.676, 6.515, 16.258]]}, "structure_after_r2SCAN": {"cell_angstrom": [10.5, 10.5, 29.0], "elements": "Si Si Si Si O Si O O O O O O O O Si O Si O O O O Si Si O Si O Si Si O Si O Si O O Si O O Si Si O Si O O O Si O Si O O O O O O O O Si O O O Si O O O O O O Si O O O Si O O O O Hf Hf Hf O O Hf O Hf O Hf O O Hf O O Hf Hf O O Hf Hf O O Hf Hf O O O O Hf O O Hf O Hf O O Hf O O O O O O O Hf O O O O Hf Hf O O O O O Hf Hf O O O O O O O O Hf Hf Y Lu O O O O O Y O O Y O Y O Lu Y O Y O O", "tags": "10110101010010101001100110010000001010010001110011011111001011010101111012222222211112211112212111111122111221212121221211121121221112221212222211111111111111111111", "positions_angstrom": [[2.313, 6.3, 16.675], [0.029, 0.477, 6.132], [3.281, 0.063, 11.786], [1.319, 0.991, 9.726], [0.359, 4.674, 5.493], [10.08, 3.396, 10.556], [9.82, 3.483, 7.515], [6.665, 2.377, 13.98], [0.684, 6.24, 7.702], [0.52, 0.172, 13.995], [0.181, 1.954, 5.48], [3.672, 9.9, 7.784], [10.311, 7.312, 10.008], [10.15, 7.222, 5.504], [4.888, 3.766, 9.396], [7.643, 7.976, 5.582], [10.352, 6.001, 9.073], [6.54, 6.491, 7.38], [8.519, 3.264, 5.212], [3.787, 9.749, 10.47], [-0.016, 8.793, 12.247], [5.299, 6.483, 8.392], [2.772, 0.63, 7.183], [2.082, 1.03, 11.172], [7.766, 2.085, 15.155], [7.267, 3.893, 7.434], [9.726, 9.904, 8.653], [3.814, 4.508, 11.852], [4.418, 3.445, 7.883], [9.18, 8.419, 6.008], [9.658, 9.838, 5.332], [4.358, 3.107, 6.313], [4.987, 6.878, 5.301], [2.139, 1.494, 8.411], [10.18, 7.319, 11.636], [1.559, 10.446, 6.34], [7.282, 0.692, 11.485], [0.732, 6.16, 6.072], [6.57, 6.749, 5.791], [6.019, 10.26, 9.207], [3.713, 6.039, 5.964], [9.44, 8.628, 7.627], [3.912, 6.239, 7.568], [5.939, 2.788, 9.996], [4.605, 9.496, 9.1], [5.313, 4.064, 12.396], [8.556, 4.02, 8.389], [9.779, 0.637, 7.576], [4.334, 1.006, 12.535], [0.687, 6.263, 12.237], [2.232, 6.563, 5.571], [0.181, 2.07, 9.924], [5.552, 5.372, 9.546], [2.555, 9.47, 12.74], [8.545, 3.363, 9.866], [1.05, 9.291, 13.414], [7.074, 5.351, 5.141], [8.817, 5.601, 8.712], [8.662, 6.871, 12.143], [9.993, 3.36, 5.904], [0.348, 4.697, 9.952], [6.636, 8.666, 11.221], [3.708, 4.437, 5.616], [0.668, 10.028, 9.414], [3.584, 1.677, 6.224], [2.864, 3.738, 12.916], [7.146, 3.866, 5.81], [3.565, 4.0, 10.331], [4.989, 7.882, 9.155], [8.548, 9.867, 9.705], [7.108, 10.006, 10.451], [5.812, 2.971, 5.579], [9.009, 2.199, 18.768], [0.784, 5.986, 23.72], [7.788, 5.986, 23.713], [4.287, 9.867, 22.242], [6.036, 2.031, 23.343], [7.787, 9.869, 22.244], [6.036, 3.502, 21.95], [9.539, 6.03, 21.757], [9.536, 2.031, 23.349], [7.554, 0.541, 15.619], [6.099, 6.207, 19.598], [3.423, 6.164, 15.499], [8.237, 7.038, 14.086], [6.038, 6.03, 21.757], [9.537, 3.502, 21.959], [4.452, 2.594, 13.862], [2.969, 0.357, 17.721], [5.987, 8.009, 16.551], [7.538, 9.436, 16.725], [7.787, 4.617, 22.24], [7.783, 3.179, 23.77], [0.828, 4.97, 20.062], [0.787, 4.619, 22.245], [7.517, 3.557, 18.341], [6.037, 2.442, 19.007], [4.241, -0.222, 20.057], [9.937, 4.26, 15.822], [2.385, 0.802, 19.604], [2.517, 2.712, 18.96], [7.576, 3.151, 16.395], [2.533, 0.782, 21.76], [2.536, 8.755, 21.959], [9.602, 0.365, 19.507], [0.87, 9.886, 20.042], [1.171, 8.096, 14.52], [0.785, 9.869, 22.246], [6.038, 0.779, 21.76], [0.48, 3.334, 18.819], [2.533, 6.033, 21.762], [4.67, 3.635, 15.604], [4.287, 4.618, 22.241], [6.327, 6.756, 13.829], [4.288, 5.984, 23.715], [4.352, 7.331, 19.279], [9.536, 8.754, 21.954], [4.287, 3.177, 23.768], [4.309, 4.894, 20.149], [6.037, 8.751, 21.953], [6.04, 0.649, 19.663], [7.786, -0.234, 20.16], [7.681, 4.745, 20.102], [0.786, 0.736, 23.72], [0.565, 1.752, 19.964], [9.406, 6.205, 19.537], [2.536, 2.031, 23.346], [9.305, 9.818, 17.749], [7.785, 8.428, 23.77], [0.783, 8.429, 23.771], [0.806, 3.064, 16.888], [8.791, 8.281, 15.546], [2.84, 6.006, 19.648], [2.535, 7.281, 23.347], [4.287, 8.426, 23.769], [0.787, 3.179, 23.773], [6.102, -0.279, 17.94], [7.787, 0.736, 23.719], [0.03, 7.367, 18.582], [4.286, 0.735, 23.714], [2.537, 3.504, 21.956], [9.536, 0.782, 21.763], [6.037, 7.28, 23.343], [9.536, 7.28, 23.343], [7.208, 2.693, 11.736], [1.928, 5.966, 13.786], [2.836, 1.872, 14.773], [2.389, 7.806, 17.295], [7.717, 7.292, 19.405], [6.257, 5.214, 17.871], [9.314, 2.505, 14.78], [0.833, 2.246, 13.555], [8.441, 5.445, 15.108], [3.707, 6.103, 12.13], [3.041, 2.587, 16.806], [9.756, 3.176, 12.09], [5.791, 6.87, 11.697], [0.75, 4.283, 14.405], [0.226, 8.328, 16.676], [5.622, 5.684, 15.786], [9.424, 4.729, 18.034], [4.266, 8.973, 17.714], [2.647, 5.187, 17.821], [0.775, 6.105, 16.164]]}, "run_times": ["melt and quench of 2 cells with the learned potential PET-MAD, 64 runs (164 atoms): 2,551 to 5,134 s each on 4 vCPUs (AMD EPYC, Intel Xeon).", "r²SCAN relaxation, 128 runs (164 atoms): 140 to 786 s each on 16 vCPUs (AMD EPYC, Intel Xeon).", "HSE06 single point, 4 runs (164 atoms): 558 to 772 s each on 16 vCPUs (AMD EPYC)."]}